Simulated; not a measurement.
{"formula": "Y6Ag5Au", "space_group": "Cmmm", "property": "surface energy and work function", "of": {"face": "(0 0 1)", "termination": "half a plane of Ag, with 3 Y at 1.82 Å beneath it as cut"}, "method": {"name": "r²SCAN on a slab", "program": "dft", "known_error": "In our r²SCAN tests, work functions were 0.2 eV too low on average and up to 0.7 (37 faces of 16 crystals), and five elements' mean surface energies within 21% of measurement; compounds' are untested."}, "notes": ["The surface stress is rough: in our test on one face of a metal, it went from 0.8 to 1.9 N/m with the mesh and the thickness.", "The cut leaves half of one plane on each side, and a face that ends in a whole plane can have very different values.", "The cut breaks 30.6 Y–Ag (3.11 to 3.16 Å), 10.2 Ag–Ag (3.61 to 3.62 Å), 7.7 Y–Y (3.63 to 3.68 Å) and 2.6 Ag–Au (3.62 Å) bonds per nm², for the two new faces together.", "The slab is bare and stoichiometric. A learned potential (PET-OMat) chose its cut and starting positions, from which r²SCAN relaxed it. A reconstruction may have been missed, and no other thickness was tried.", "The values leave out spin–orbit coupling."], "structure": {"cell": {"a": 5.11, "b": 15.344, "c": 7.238}, "sites": [["Y", "4k", 0, 0, 0.2539], ["Y", "8n", 0, 0.3352, 0.2507], ["Ag", "2b", 0.5, 0, 0], ["Ag", "4i", 0, 0.1662, 0], ["Ag", "4j", 0, 0.1715, 0.5], ["Au", "2c", 0.5, 0, 0.5]], "relaxed_in": "r²SCAN", "starting_structure": "a calculated one from the Alexandria database", "slab": {"atoms": 48, "thickness_A": 14.5, "surface_cell": {"a": 5.11, "b": 15.34, "gamma": 90.0}}}, "values": {"surface_energy_J_per_m2": 1.25, "work_function_eV": 3.65, "tensile_surface_stress_averaged_over_directions_N_per_m": 0.7, "outer_atoms_move_out_from_slab_middle_A": {"Ag": {"least": -0.16, "greatest": -0.05}}}, "ground_state": {"method": "r²SCAN", "program": "dft", "energy_above_hull_meV_per_atom": 1, "magnetic_order": "none"}, "notes_on_the_results": {"notes": ["Another cut of this face gives 1.27 J/m², as the mean of its two sides.", "Another cut of this face gives 1.33 J/m², as the mean of its two sides."]}, "run_times": {"this_property": ["The learned potential PET-OMat, first guess at the structure, which DFT may not use (12 atoms): 10 s on 4 vCPUs (AMD EPYC).", "The learned potential PET-OMat, screening and relaxations of candidate slabs, 3 runs (at most 112 atoms): from 23 s (1 face) to 3.5 min (14 faces) on 16 vCPUs, summing to 4.8 min.", "r²SCAN relaxation in a fixed cell, 5 runs (cell with vacuum): from 21 s (24 atoms, 40 k-points, 4 steps) to 1.9 min (48 atoms, 24 k-points, 5 steps) on 16 vCPUs (AMD EPYC), summing to 4.2 min.", "r²SCAN single point, 9 runs: from 15 s (12 atoms, 1,089 k-points) to 85 s (48 atoms, 44 k-points, cell with vacuum) on 16 vCPUs (AMD EPYC), summing to 6.9 min.", "Together these used 4.3 vCPU-hours.", "These runs were for 5 cuts of its faces together."]}}